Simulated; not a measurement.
{"formula": "Sn4(C2O4)(PO4)2", "space_group": "P2_1/c", "property": "dielectric response", "method": {"name": "r²SCAN perturbation theory, at 0 K", "program": "dft", "known_error": "In our tests against measurements, in r²SCAN, electronic permittivities of main-group and closed-shell compounds were typically 4% too high (65 crystals), and static ones under 20 were 4% off (85, mostly measured at room temperature)."}, "notes": ["The indices and the reflectance, at normal incidence, hold well below the gap and above the vibrations, and the polarisability is by Clausius and Mossotti's relation. A single permittivity is a mean over directions, and the single index and the reflectance follow from the mean electronic permittivity. The principal indices are listed lowest first, and the birefringence is their spread.", "Tensors have x along a and y in the plane of a and b, and a Born tensor is that of the atom at its site's listed position, with a row for each direction of the field. An element's sites are numbered in the structure's order.", "The listed frequencies are harmonic, at Γ and transverse, with each degenerate set given once. Stability away from Γ wasn't calculated.", "The values leave out spin–orbit coupling.", "The remaining notes are on the crystal's structure and ground state.", "The gap in r²SCAN is typically 20 to 30% too narrow, by our tests."], "values": {"static_permittivity": 13.4, "electronic_permittivity": 3.55, "ionic_permittivity": 9.86, "refractive_index": 1.88, "principal_refractive_indices": [1.792, 1.913, 1.942], "birefringence": 0.149, "reflectance_below_the_gap": 0.094, "electronic_polarisability_Å3_per_formula_unit": 34.0, "static_permittivity_tensor": [[10.4, 0, -6.8], [0, 11.2, 0], [-6.8, 0, 18.6]], "electronic_permittivity_tensor": [[3.29, 0, -0.19], [0, 3.66, 0], [-0.19, 0, 3.7]], "born_charges_e": [{"site": "Sn1", "mean": 3.23, "tensor": [[3.16, 0.3, -0.53], [0.26, 3.38, 0.25], [-0.28, 0.07, 3.14]]}, {"site": "Sn2", "mean": 2.84, "tensor": [[2.76, 0.04, -0.16], [-0.28, 2.78, 0.37], [-0.05, 0.26, 2.99]]}, {"site": "C", "mean": 1.62, "tensor": [[1.28, 0.72, -0.6], [1.19, 2.39, -0.81], [-0.94, -0.89, 1.2]]}, {"site": "P", "mean": 3.94, "tensor": [[3.94, 0.04, 0], [0.4, 3.49, 0.06], [-0.48, -0.78, 4.38]]}, {"site": "O1", "mean": -2.26, "tensor": [[-2.78, 0.63, 0.45], [0.54, -2.32, 0.58], [0.47, 0.52, -1.7]]}, {"site": "O2", "mean": -2.03, "tensor": [[-1.06, 0.01, 0.39], [0.16, -1.51, -0.43], [0.39, -0.58, -3.51]]}, {"site": "O3", "mean": -1.66, "tensor": [[-1.2, -0.4, 0.74], [-1.1, -2.17, 0.78], [0.89, 0.5, -1.6]]}, {"site": "O4", "mean": -1.92, "tensor": [[-2.47, 1.06, 0.05], [0.95, -2.22, -0.1], [0.14, -0.07, -1.08]]}, {"site": "O5", "mean": -2.07, "tensor": [[-2.39, 0.44, -0.9], [0.41, -1.19, 0.59], [-1.08, 0.45, -2.62]]}, {"site": "O6", "mean": -1.68, "tensor": [[-1.23, -0.5, 0.56], [-0.3, -2.62, 0.1], [0.93, 0.64, -1.21]]}], "infrared_active_frequencies_cm-1": [33, 39, 49, 53, 59, 71, 81, 100, 101, 108, 111, 123, 130, 136, 138, 145, 146, 177, 185, 193, 195, 203, 230, 244, 245, 264, 269, 309, 318, 393, 397, 402, 402, 445, 463, 474, 477, 526, 529, 546, 549, 614, 620, 787, 789, 923, 925, 985, 985, 1018, 1034, 1074, 1074, 1351, 1353, 1616, 1626], "permittivity_that_each_adds": [0.27, 0.13, 0.33, 2.97, 0.01, 0.25, 0.0, 0.01, 1.48, 0.16, 0.16, 0.24, 0.1, 0.03, 0.67, 0.07, 0.05, 0.09, 0.07, 0.18, 0.12, 0.5, 0.16, 0.08, 0.42, 0.1, 0.0, 0.13, 0.17, 0.07, 0.0, 0.03, 0.01, 0.02, 0.04, 0.0, 0.03, 0.01, 0.01, 0.05, 0.01, 0.04, 0.03, 0.01, 0.01, 0.01, 0.09, 0.0, 0.08, 0.08, 0.13, 0.02, 0.05, 0.01, 0.0, 0.03, 0.05], "other_optical_frequencies_cm-1": [31, 32, 44, 51, 59, 62, 76, 83, 108, 110, 114, 123, 124, 129, 132, 133, 144, 152, 186, 187, 199, 204, 238, 242, 251, 252, 271, 275, 321, 330, 397, 399, 445, 473, 501, 501, 527, 529, 546, 550, 604, 605, 615, 628, 849, 849, 911, 911, 924, 925, 985, 986, 1018, 1058, 1073, 1125, 1463, 1463, 1635, 1635], "highest_polar_longitudinal_frequency_cm-1": 1660}, "structure": {"cell": {"a": 4.753, "b": 5.899, "c": 22.227, "beta": 96.16}, "sites": [["Sn", "4e", 0.2309, 0.128, 0.0682], ["Sn", "4e", 0.2512, 0.6589, 0.183], ["C", "4e", 0.4382, 0.5858, 0.0213], ["P", "4e", 0.2242, 0.7322, 0.8268], ["O", "4e", 0.0904, 0.1841, 0.6627], ["O", "4e", 0.2415, 0.5928, 0.2764], ["O", "4e", 0.2663, 0.5121, 0.0558], ["O", "4e", 0.348, 0.5018, 0.8109], ["O", "4e", 0.3648, 0.6692, 0.3867], ["O", "4e", 0.4828, 0.2132, 0.982]], "relaxed_in": "r²SCAN", "starting_structure": "a calculated one from the Materials Project"}, "ground_state": {"method": "r²SCAN", "program": "dft", "energy_above_hull_meV_per_atom": 112, "magnetic_order": "none"}, "notes_on_the_results": {"notes": ["Of the 9.86 that the ions add to the mean permittivity, 2.97 comes from the vibration at 53 cm⁻¹ (kinetic energy 66% Sn and 25% O) and 1.48 from that at 101 cm⁻¹ (66% O, 20% Sn and 11% C). The lowest vibration that adds 0.1 or more is at 33 cm⁻¹ (71% Sn and 21% O), and adds 0.27. The polar vibrations' mean frequency, weighted by what each adds and taken over inverse squares, is 72 cm⁻¹.", "The lowest optical vibration's kinetic energy is 70% Sn and 21% O, and the highest one's 76% C and 24% O.", "The structure's symmetry forbids piezoelectricity."]}, "run_times": {"this_property": ["r²SCAN DFPT Γ-point phonons, permittivity and Born charges with their ground state (40 atoms, 30 k-points, further k-points of its own for the field's response): 9 s on one H100 GPU."]}}